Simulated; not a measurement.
{"formula": "LaEu3Si4", "space_group": "Pmm2", "property": "relaxed structure and formation energy", "method": {"name": "r²SCAN", "program": "dft", "known_error": "On alloys and other crystals with few anions or none in our tests, it missed measured formation enthalpies by 0.05 eV per atom and volumes by 1.5% on average. Its competing phases and elements may have used any of our builds. Put on one zero, their energies agreed within 0.13 meV per atom in nine of ten, but about one magnetic run in fifty ended in another state."}, "notes": ["A learned potential took the relaxation's first steps, and DFT finished it. No distortion of lower symmetry was looked for, except any that an order of spins or orbitals brings, so the crystal may be unstable against one.", "The hull is built from a list of measured and predicted phases of these elements, in the same method. Most of those were relaxed by a learned potential and then loosely by DFT, which in a few left the potential's cell as it was.", "The states at the Fermi level are averaged over about 0.1 eV.", "A label such as Eu1 counts that element's sites, in the structure's order.", "Our list of phases has no other structure of this formula, so none was compared.", "r²SCAN puts Eu's filled 4f levels too high, which narrows the gap of a compound of divalent Eu or closes it, and its volume can be 5% too small.", "r²SCAN can choose the wrong magnetic order in a metal."], "structure": {"cell": {"a": 3.958, "b": 4.577, "c": 11.119}, "sites": [["La", "1a", 0, 0, 0], ["Eu", "1b", 0, 0.5, 0.5002], ["Eu", "1c", 0.5, 0, 0.2871], ["Eu", "1d", 0.5, 0.5, 0.781], ["Si", "1a", 0, 0, 0.7079], ["Si", "1b", 0, 0.5, 0.2076], ["Si", "1c", 0.5, 0, 0.5766], ["Si", "1d", 0.5, 0.5, 0.0771]], "relaxed_in": "r²SCAN", "before_relaxation": {"source": "a guess, made by putting other elements into another crystal's structure, and relaxing or resizing it with learned potentials", "space_group": "Pmm2", "cell": {"a": 3.936, "b": 4.596, "c": 11.121}, "sites": [["La", "1a", 0, 0, 0], ["Eu", "1b", 0, 0.5, 0.4997], ["Eu", "1c", 0.5, 0, 0.2879], ["Eu", "1d", 0.5, 0.5, 0.7803], ["Si", "1a", 0, 0, 0.707], ["Si", "1b", 0, 0.5, 0.2075], ["Si", "1c", 0.5, 0, 0.576], ["Si", "1d", 0.5, 0.5, 0.0759]]}}, "values": {"formation_energy_eV_per_atom": -0.716, "energy_above_hull_meV_per_atom": 0, "cohesive_energy_eV_per_atom": 4.36, "band_gap_eV": 0.0, "states_at_fermi_level_per_eV_per_atom": 0.59, "unenhanced_sommerfeld_coefficient_mJ_per_K2_per_mol_of_atoms": 1.38, "density_g_per_cm3": 5.83, "volume_Å3_per_atom": 25.18, "magnetic_order": "ferromagnetic", "kind_of_order_is_decided_in_this_method": true, "net_moment_μB_per_formula_unit": 22.24, "dimensions_of_bonding": 3, "is_polar": true, "nearest_neighbours_Å": {"Si–Si": 2.45, "Eu–Si": 3.13, "La–Si": 3.14}, "neighbours": {"La": "7 Si (4 at 3.14 and 3 at 3.25 Å), 6 Eu (2 at 3.76 and 4 at 3.88 Å) and 2 La at 3.96 Å", "Eu1": "7 Si (4 at 3.14 and 3 at 3.25 Å) and 8 Eu (2 at 3.70, 4 at 3.84 and 2 at 3.96 Å)", "Eu2": "7 Si (4 at 3.15, 1 at 3.22 and 2 at 3.27 Å), 2 La at 3.76 Å and 4 Eu at 3.84 Å", "Eu3": "7 Si (4 at 3.13, 2 at 3.22 and 1 at 3.29 Å), 4 Eu (2 at 3.70 and 2 at 3.96 Å) and 4 La at 3.88 Å", "Si1": "2 Si at 2.46 Å (107° apart), 6 Eu (4 at 3.13 and 2 at 3.25 Å) and 1 La at 3.25 Å", "Si2": "2 Si at 2.45 Å (107° apart), 5 Eu (4 at 3.15 and 1 at 3.25 Å) and 2 La at 3.25 Å", "Si3": "2 Si at 2.46 Å (107° apart) and 7 Eu (4 at 3.14 and 3 at 3.22 Å)", "Si4": "2 Si at 2.45 Å (107° apart), 4 La at 3.14 Å and 3 Eu (2 at 3.27 and 1 at 3.29 Å)"}, "lowest_mixture_of_other_formulas": [{"formula": "EuSi", "space_group": "Cmcm", "share_of_atoms": 0.5, "formation_energy_eV_per_atom": -0.677, "structure_is_from": "the Materials Project"}, {"formula": "LaEuSi2", "space_group": "Cmcm", "share_of_atoms": 0.5, "formation_energy_eV_per_atom": -0.747, "structure_is_by_analogy": true}], "energy_above_that_mixture_meV_per_atom": -3}, "notes_on_the_results": {"notes": ["The formation energy is relative to double hcp La, distorted bcc Eu (antiferromagnetic in r²SCAN) and diamond Si.", "The relaxed crystal is itself among the listed phases, one built by analogy with a form of SrCa₃Si₄."]}, "run_times": {"relaxation_and_ground_state": ["The learned potential PET-OMat, first guess at the structure, which DFT may not use (8 atoms): 10 s on 4 vCPUs (AMD EPYC).", "r²SCAN single point, 7 runs (8 atoms, spin-polarised): from 12 s (50 k-points) to 18 s (192 k-points, light settings) on 4 vCPUs (AMD EPYC), summing to 1.8 min.", "r²SCAN single point, 15 runs (spin-polarised): from 12 s (16 atoms, 84 k-points, light settings) to 57 s (32 atoms, 48 k-points, light settings) on 16 vCPUs, summing to 6.3 min.", "r²SCAN relaxation, 2 runs (spin-polarised): 26 s (8 atoms, 192 k-points, 6 steps) and 34 s (16 atoms, 96 k-points, 5 steps) on 16 vCPUs (Intel Xeon).", "r²SCAN single point with band energies (8 atoms, 504 k-points, bands at 210 k-points, spin-polarised): 74 s on 16 vCPUs (Intel Xeon).", "Together these used 2.4 vCPU-hours."]}}